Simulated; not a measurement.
{"title": "A matched pair for the selective deposition of HfO₂: HfCp(NMe₂)₃, with no inhibitor, on Si₃N₄ and on SiO₂", "precursor": "HfCp(NMe₂)₃ [(cyclopentadienyl)tris(dimethylamido)hafnium]", "series": ["Selective deposition: HfCp(NMe₂)₃ [(cyclopentadienyl)tris(dimethylamido)hafnium], with no inhibitor, on two surfaces. The first is each member in turn, and the second is amorphous SiO₂ with 4.1 OH per nm²", "Selective deposition: each precursor, with no inhibitor, on two surfaces. The first is amorphous Si₃N₄ with 4.3 NH₂ and 4.3 NH per nm², and the second is amorphous SiO₂ with 4.1 OH per nm²"], "method": "Plane-wave PAW DFT, on periodic slabs. Learned potentials quenched any glass and proposed the poses and paths, and r²SCAN+rVV10 refined the lowest, so it gives the structures, bond lengths and charges. The other functionals' energies are single points on those structures, with hybrids only where the slab has a gap. A lower pose or path may exist, and only a few sorts of first reaction were searched.", "known_errors": "Such calculations failed our test of whether they predict a measured selectivity. A kinetic rule, which we fixed beforehand, turned their energies into a call of growth on one surface, on the other, or with no selectivity. It was right for 22 of 50 published cases (44%), where always saying “no selectivity” is right for 25. Of the 25 selective cases it got 6 and had 3 backwards, and it called 9 of the other 25 selective. Where all the functionals agreed it was right for 19 of 38. On 24 further cases it got 11, as does that same guess. This tests the slabs, the energies and that rule together, and says nothing of any one energy's accuracy. The simpler comparisons of rates that are given here weren't tested themselves, and neither they nor the methods' agreement should be read as a forecast of whether or where a film grows. Each surface is one small, ideal patch, which is taken to stay as it is. A rate is that of the most reactive site that was found, however scarce, so a face with few such sites can seem as reactive as one with many. Steps, grain boundaries, dirt, later reactions, the precursor's decomposition in the gas and the growth of nuclei are left out, so a ratio of first steps' rates isn't a film's selectivity. This method's transition states missed our check against measurements: r²SCAN+rVV10 put 18 of 19, mostly of small molecules on silicon and metals, lower against the gas than experiments do, and was off by 0.38 eV on average (76% of their mean size, or 3.7 decades in a rate at 250 °C), and rev-vdW-DF2 by 0.30 eV (59%). A second check judged r²SCAN+rVV10's mean errors by pass marks that we fixed beforehand. Its measurements are mostly of small molecules, and its desorptions mostly of weakly bound ones, near 200 K. The 55 free-energy barriers to desorption from metals were 22% off, mostly too high, which passes, but is no better than guessing one value for all (rev-vdW-DF2 was 30% off, mostly too low, and misses). Without Au and Ag r²SCAN+rVV10's error is 32%, which would miss. The 31 on bare oxides and graphite were 18% off, which passes (rev-vdW-DF2 was 29% off, and misses). The 20 prefactors of desorption were 1.5 decades off, mostly too high, which only just passes, but is no better than guessing one value for all. The 16 free-energy barriers to a first reaction on metals were 26% off, mostly too low, which misses (rev-vdW-DF2 was 26% off, mostly too low, and misses). The 14 free-energy barriers to a layer's decomposition on metals were 51% off, mostly too high, which misses, and is no better than guessing one value for all (rev-vdW-DF2 was 50% off, and misses). The worst was four times too high, in a perfect layer that left its fragments no free site, and 3 more layers gave no value. The 10 chances that a precursor reacts at a collision were 4.2 decades off, too high in 8, which misses, and is no better than guessing one value for all (rev-vdW-DF2 was 4.0 decades off, too high in 8, and misses). About half of those references are our estimates from the dose that saturates a face, whereas the calculation is for its best site. The 12 chances that H₂ or CH₄ reacts at a collision with a metal were 1.6 decades off, too high in 12, which passes (rev-vdW-DF2 was 1.0 decades off, too high in 10, and passes). The 43 full layers' densities were 27% off, which misses. On metals the outcome was right for 42 of 43 molecules that react on heating, and 18 of 27 that leave whole, which misses. Another 5 of its slowest cases hadn't ended. No rate was checked for a precursor of Mo, Ru or Hf, on a native oxide, or for any precursor on a layer. The Si₃N₄ slab isn't in its lowest form. The values here count from the slab as it was prepared, unless they say otherwise. The SiO₂ slab isn't in its lowest form. The values here count from the slab as it was prepared, unless they say otherwise.", "definitions": "Energies are electronic ones, in eV, with no zero-point term. A binding energy, a top and a reaction energy count from the surface and the molecule apart, and are negative where they lie lower. A reaction's top is its highest saddle, or what stands in for one, and its products may lie higher still. Its barrier is that top above the whole molecule's bound state, as it's given. No barrier was searched between that state and the gas or a path's start, so the desorption barrier is taken as the binding's size. A reaction's values are those of the site where its path was followed, and its product may lie lower at another. A table of the fastest reaction's rates takes each method's own fastest at each temperature. A star marks what is bound to the surface, and ·H a molecule or ligand that has taken up a hydrogen.", "rates": {"about": "Rates are by transition-state theory, from each named method's energies on r²SCAN+rVV10's structures, with a value for each temperature. The spread is the range of the methods' logarithms. rev-vdW-DF2 and optB88-vdW are close kin, so their agreement shows little. Gases are ideal, with their translation, rigid rotation, symmetry number and spin. Calculated vibrations are r²SCAN+rVV10's harmonic ones, of the whole molecule and of the surface's light atoms that it engages. A small imaginary one counts as real, and any under 50 cm⁻¹ is raised to that. Estimated vibrations come from a rule of ours, which turns a gas's rigid motions into soft vibrations and is fitted to calculated ones, so their prefactors are only typical ones. On 919 calculated states, most of them outside that fit, it misses the free energy's thermal part by 12% on average (about 13-fold in a rate at 280 °C), and by far more with bulky ligands, so it's shifted to match a like calculated state where there is one. Every site is taken to cover 0.2 nm², to match the calculated one, to ignore its neighbours and to trap each molecule that strikes it while it's empty. Desorption follows from that by detailed balance. “At once” marks a constant over kT/h, about 10¹³ s⁻¹, where this theory fails and no spread is given. A reaction's rate is how fast an unreacted site is converted for good, if that were its only reaction. A product can fall back until its by-product leaves, or until a further step uses it up, which is assumed to take a second. Only the time that a site spends unreacted is counted, so a rate can exceed that step's. The rate includes the wait for a molecule, so it can't exceed the collisions, and methods that all reach that limit may still differ on the barrier. Tunnelling, other conformers and a weakly bound molecule's free gliding are left out, so the spread isn't the whole error. These are single steps on an ideal face, and not rates of growth.", "celsius": [150, 250, 350], "pressures_Pa": {"precursor": 10}}, "surfaces": {"Si₃N₄": {"is": "amorphous Si₃N₄ with 4.3 NH₂ and 4.3 NH per nm²", "note": "This is one patch of 1.2 nm² of one glass, whose sites differ from each other and from other patches'. Its top has tetrahedra that share an edge, which may be unusually reactive.", "slab's_band_edges_from_the_vacuum_eV": {"r²SCAN+rVV10": {"highest_filled": -4.53, "lowest_empty": -0.76}, "HSE06-D3(BJ)": {"highest_filled": -5.15, "lowest_empty": -0.75}}}, "SiO₂": {"is": "amorphous SiO₂ with 4.1 OH per nm²", "note": "This is one patch of 1.5 nm² of one glass, whose sites differ from each other and from other patches'. It has strained small rings, and hollows about 5 Å deep.", "slab's_band_edges_from_the_vacuum_eV": {"r²SCAN+rVV10": {"highest_filled": -8.15, "lowest_empty": -1.93}, "HSE06-D3(BJ)": {"highest_filled": -9.09, "lowest_empty": -1.75}}}}, "precursor_on_the_clean_surfaces": {"Si₃N₄": {"cell": "1.16 nm², 105 atoms before the gas, 1×1 k-points and 510 eV", "doubts": ["Some of these results are doubtful; see the notes after them."], "whole_molecule": {"held_by": "1 hydrogen bond between its N and the face's H", "shortest_distances_Å": {"its N to the face's H": 2.15}, "bader_charge_of_the_bound_molecule_e": 0.0, "binding_energy_eV": {"r²SCAN+rVV10": -1.09, "rev-vdW-DF2": -0.96, "optB88-vdW": -1.28, "HSE06-D3(BJ)": -1.22, "ωB97M-V": -1.21, "spread": "0.32 eV (29%)"}, "vibrations": "calculated", "desorption": {"log10_prefactor_per_second_at_250_C": 19.2, "log10_rate_constant_per_second": {"r²SCAN+rVV10": [7.5, 9.8, 11.3], "rev-vdW-DF2": [9.1, 11.1, 12.3], "optB88-vdW": [5.3, 8.0, 9.8], "HSE06-D3(BJ)": [6.1, 8.6, 10.3], "ωB97M-V": [6.1, 8.6, 10.3], "spread": [3.8, 3.1, 2.5]}}}, "fastest_reaction_by_r²SCAN+rVV10_at_250_C": {"equation": "N–H* + HfCp(NMe₂)₃ → N–Hf(C₅H₅)(NMe₂)₂* + HNMe₂", "sort": "exchange of its NMe₂ with the face's N–H", "lengths_at_its_top_Å": {"N–H, parting": 1.25, "H–N, forming": 1.35, "Hf–N, forming": 2.56}, "barrier_eV": {"r²SCAN+rVV10": 0.61, "rev-vdW-DF2": 0.66, "optB88-vdW": 0.67, "HSE06-D3(BJ)": 0.62, "ωB97M-V": 0.67, "spread": "0.06 eV (10%)"}, "reaction_energy_with_the_by_product_in_the_gas_eV": {"r²SCAN+rVV10": -0.83, "rev-vdW-DF2": -0.72, "optB88-vdW": -0.96, "HSE06-D3(BJ)": -1.06, "ωB97M-V": -1.0, "spread": "0.34 eV (41%)"}, "desorption_barrier_of_the_by_product_eV": {"r²SCAN+rVV10": 0.34, "rev-vdW-DF2": 0.2, "optB88-vdW": 0.33, "HSE06-D3(BJ)": 0.26, "ωB97M-V": 0.4, "spread": "0.20 eV (59%)"}, "vibrations": "calculated", "log10_prefactor_per_second_at_250_C": 11.1}, "log10_rate_of_the_fastest_reaction_per_site_per_second": {"r²SCAN+rVV10": [1.5, 0.4, -0.4], "rev-vdW-DF2": [-0.6, -1.3, -1.8], "optB88-vdW": [3.0, 1.6, 0.7], "HSE06-D3(BJ)": [2.8, 1.5, 0.6], "ωB97M-V": [2.2, 1.0, 0.2], "spread": [3.6, 2.9, 2.5]}, "other_reactions": [{"equation": "N–H* + HfCp(NMe₂)₃ → N–Hf(NMe₂)₃* + CpH", "doubts": ["Some of these results are doubtful; see the notes after them."], "r²SCAN+rVV10": {"reaction_energy_with_the_by_product_in_the_gas_eV": -0.12}, "notes_on_the_results": {"doubts": ["On its path the molecule comes near its periodic image, so the values include that contact."]}}, {"equation": "HfCp(NMe₂)₃ → HfC₁₁H₂₃N₃*, with new covalent bonds", "no_result": "DFT followed it, but its top, its product or its rate was unsound, so its values are left out. As calculated it wasn't clearly faster than those that are given, though it might be."}], "notes_on_the_results": {"doubts": ["The search for poses also met a reacted state at about -1.5 eV in r²SCAN+rVV10, below the bound molecule and every product on the surface that is given. No path to it is given, so the molecule may be held more firmly than these values and rates suggest."]}}, "SiO₂": {"cell": "1.45 nm², 101 atoms before the gas, 1×1 k-points and 540 eV", "doubts": ["Some of these results are doubtful; see the notes after them."], "whole_molecule": {"held_by": "1 hydrogen bond between its N and the face's H", "shortest_distances_Å": {"its N to the face's H": 1.6}, "its_most_stretched_bond": "Hf–N, by 5%", "bader_charge_of_the_bound_molecule_e": 0.15, "binding_energy_eV": {"r²SCAN+rVV10": -1.3, "rev-vdW-DF2": -1.15, "optB88-vdW": -1.51, "HSE06-D3(BJ)": -1.37, "ωB97M-V": -1.32, "spread": "0.36 eV (28%)"}, "vibrations": "calculated", "desorption": {"log10_prefactor_per_second_at_250_C": 20.6, "log10_rate_constant_per_second": {"r²SCAN+rVV10": [6.2, 9.0, 10.9], "rev-vdW-DF2": [8.0, 10.4, 12.0], "optB88-vdW": [3.7, 6.9, 9.1], "HSE06-D3(BJ)": [5.4, 8.3, 10.3], "ωB97M-V": [6.0, 8.8, 10.7], "spread": [4.3, 3.5, 2.9]}}}, "fastest_reaction_by_r²SCAN+rVV10_at_250_C": {"equation": "O–H* + HfCp(NMe₂)₃ → O–Hf(C₅H₅)(NMe₂)₂* + HNMe₂", "sort": "exchange of its NMe₂ with the face's O–H", "lengths_at_its_top_Å": {"O–H, parting": 1.85, "H–N, forming": 1.02, "Hf–O, forming": 2.92}, "barrier_eV": "Its top lies below the bound state that is given.", "reaction_energy_with_the_by_product_in_the_gas_eV": {"r²SCAN+rVV10": -1.74, "rev-vdW-DF2": -1.66, "optB88-vdW": -1.95, "HSE06-D3(BJ)": -1.9, "ωB97M-V": -1.85, "spread": "0.29 eV (17%)"}, "desorption_barrier_of_the_by_product_eV": {"r²SCAN+rVV10": 0.58, "rev-vdW-DF2": 0.46, "optB88-vdW": 0.57, "HSE06-D3(BJ)": 0.44, "ωB97M-V": 0.62, "spread": "0.18 eV (31%)"}, "vibrations": "calculated"}, "log10_rate_of_the_fastest_reaction_per_site_per_second": {"r²SCAN+rVV10": [4.1, 4.1, 4.0], "rev-vdW-DF2": [4.1, 4.1, 4.0], "optB88-vdW": [4.1, 4.1, 4.0], "HSE06-D3(BJ)": [4.1, 4.1, 4.0], "ωB97M-V": [4.1, 4.1, 4.0], "spread": [0.0, 0.0, 0.0]}, "other_reactions": [{"equation": "O–H* + HfCp(NMe₂)₃ → O–Hf(NMe₂)₃* + CpH", "doubts": ["Some of these results are doubtful; see the notes after them."], "r²SCAN+rVV10": {"reaction_energy_with_the_by_product_in_the_gas_eV": -0.67}, "notes_on_the_results": {"doubts": ["Another proposed path, which might be lower, came to nothing in DFT."]}}], "notes_on_the_results": {"doubts": ["One of its paths starts from a minimum at about -1.8 eV in r²SCAN+rVV10, which lies below the bound molecule but wasn't counted as whole. A molecule that settles there is held more firmly, and may face higher barriers, than is given."]}}}, "comparison": {"about": "These are calculated steps on ideal slabs, and no forecast of whether or where a film grows, even where the methods agree. A rule that we built on such steps called 22 of 50 published cases of selective deposition rightly (44%), where always saying “no selectivity” gets 25. What follows comes from the same states as the rates above. The precursor's uptake is how often an empty site gains it for at least a second. Where the bound molecule stays that long, every collision is assumed to count, less any that a calculated saddle before that state turns back. Otherwise it's the collisions times the chance of its likeliest reaction that leaves its central atom there. It has a range where a product can fall back or carry that atom off, or where the whole molecule, if it ignored its neighbours, would fill most sites but leaves within a second, as the further step that uses that state up takes a second or no time. Where r²SCAN+rVV10 has a by-product leave within that second, its calculated exit is the further step, and gives no range.", "log10_of_the_precursor's_uptake_on_Si₃N₄_over_that_on_SiO₂": {"r²SCAN+rVV10": [-2.6, -3.7, -4.4], "rev-vdW-DF2": [-4.7, -5.4, -5.8], "optB88-vdW": [-1.1, -2.4, -3.3], "HSE06-D3(BJ)": [-1.3, -2.6, -3.5], "ωB97M-V": [-1.9, -3.1, -3.9], "spread": [3.6, 3.0, 2.5]}, "at_250_C": "By r²SCAN+rVV10, on Si₃N₄ the precursor is taken up by reacting (N–H* + HfCp(NMe₂)₃ → N–Hf(C₅H₅)(NMe₂)₂* + HNMe₂), at about 10^0 s⁻¹. On Si₃N₄ a reaction whose path wasn't found could be faster. On SiO₂ the precursor is taken up by reacting (O–H* + HfCp(NMe₂)₃ → O–Hf(C₅H₅)(NMe₂)₂* + HNMe₂), at about 10^4 s⁻¹. Its calculated uptake is at least tenfold faster on SiO₂ by all 5 methods. It's over 1 s⁻¹ on both by r²SCAN+rVV10, optB88-vdW, HSE06-D3(BJ) and ωB97M-V."}, "run_times": {"about": "Measured hours of all the calculations that this pair draws on, most of which other records share. A card is a GPU.", "programs": ["dft", "dft", "PET-MAD-S 1.6.0", "dft-python", "simple-dftd3 1.7"], "r²SCAN+rVV10": {"core_hours": 326.64, "card_hours": 0.65}, "rev-vdW-DF2": {"core_hours": 10.17}, "optB88-vdW": {"core_hours": 10.78}, "HSE06-D3(BJ)": {"core_hours": 3.58, "card_hours": 0.14}, "ωB97M-V": {"core_hours": 18.64, "card_hours": 0.26}, "searches, and other runs": {"core_hours": 137.45, "card_hours": 0.12}}}